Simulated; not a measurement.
{"formula": "GaTi4Te8", "space_group": "F-43m", "property": "magnetic moments under pressure", "method": {"name": "r²SCAN+rVV10, from cells of slightly less and more volume with the shape and atoms relaxed, at 0 K", "program": "dft", "known_error": "In our tests of r²SCAN on three strongly magnetic metals, the net moment's fall with pressure was within 12% of the measured one in two of them, but three times too small in YFe₂, and in 29 crystals whose d ln m/d ln V was 1 or more, another meta-GGA found no magnetic order in half, and typically differed by a factor of two in the rest."}, "notes": ["The values leave out spin–orbit coupling.", "The remaining notes are on the crystal's structure and ground state.", "r²SCAN+rVV10 can give a metal moments that are too large, or that the real one lacks, and can choose the wrong order."], "caution": "Some of these results are doubtful; see the notes after them.", "values": {"log_moment_slope_with_log_volume": null, "hydrostatic_bulk_modulus_GPa": 48.2}, "structure": {"cell": {"a": 11.246}, "sites": [["Ga", "4a", 0, 0, 0], ["Ti", "16e", 0.3916, 0.3916, 0.3916], ["Te", "16e", 0.1352, 0.1352, 0.1352], ["Te", "16e", 0.6307, 0.6307, 0.6307]], "relaxed_in": "r²SCAN+rVV10", "starting_structure": "a calculated one from the Open Quantum Materials Database"}, "ground_state": {"method": "r²SCAN+rVV10", "program": "dft", "energy_above_hull_meV_per_atom": 13, "magnetic_order": "antiferromagnetic"}, "notes_on_the_results": {"notes": ["With 2% less and more volume (steps of 0.02 in ln V), and the shape and atoms relaxed, in the same magnetic order, the pressure changes by +1.01 and −0.91 GPa, which is a bulk modulus of 48.2 GPa.", "Its elastic constants didn't settle whether the structure is mechanically stable, and these results are for it with its symmetry kept.", "The remaining notes are on the crystal's structure and ground state.", "In its magnetic order, a distortion shifts atoms by up to 0.09 Å, which is averaged out in the structure that is given.", "The ground state's bands, in r²SCAN+rVV10, touch or overlap only slightly, and that functional can close a real gap."]}, "run_times": {"this_property": ["r²SCAN+rVV10 relaxation in a fixed cell, 5 runs (26 atoms, 196 k-points, spin-polarised): from 68 s (1 step) to 2.4 min (5 steps) on 16 vCPUs (AMD EPYC), summing to 8.8 min."]}}